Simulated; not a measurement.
{"formula": "Na6PoO5", "space_group": "I4mm", "property": "effective masses", "method": {"name": "r²SCAN without spin–orbit coupling or phonons, as the bare bands' conductivity masses, averaged over each edge's carriers at 300 K", "program": "The DFT code and BoltzTraP2 26.3.1", "known_error": "Without spin–orbit coupling, masses in compounds of Tl, Pb, Bi, Po or At can be far off, and in our tests on two lead chalcogenides were about four times the measured ones or more."}, "notes": ["A carrier's mass is the harmonic mean over directions.", "The distance to the next band is the least at one k-point, among the states within 0.1 eV of the edge.", "Spin–orbit coupling on its heavy atoms can change the masses markedly.", "Coordinates of k are in the reciprocal axes of the conventional cell.", "The remaining notes are on the crystal's structure and ground state.", "Nearly all the compounds of Po from which the hull is built are copies of like elements' compounds, so a missing competing phase is likelier than usual.", "Without spin–orbit coupling, the gap in r²SCAN of a compound of Pb, Bi or Po can be far wider than the real one, as it is in PbTe and Bi₂Te₃.", "With spin–orbit coupling a gap in r²SCAN is usually too narrow, so it needn't be nearer the real one than the gap without."], "structure": {"cell": {"a": 7.864, "c": 5.515}, "sites": [["Na", "4b", 0, 0.5, 0], ["Na", "8c", 0.199, 0.199, 0.0947], ["Po", "2a", 0, 0, 0.6566], ["O", "2a", 0, 0, 0.2719], ["O", "8d", 0.2752, 0, 0.7579]], "relaxed_in": "r²SCAN", "starting_structure": "a guess, made by putting other elements into another crystal's structure, with its cell estimated from like compounds, by learned potentials and a fit to DFT's volumes"}, "values": {"electron_mass_mₑ": 1.0, "electron_masses_by_direction_mₑ": {"in the ab plane": 6.4, "along c": 0.39}, "electron_density_of_states_mass_mₑ": 3.3, "effective_density_of_conduction_states_at_300_K_per_cm3": 1.5e+20, "conduction_bottom_at": "near k = (0.03, 0.03, 0.51)", "distance_to_the_next_conduction_band_eV": 1.11, "hole_mass_mₑ": 1.7, "hole_masses_by_direction_mₑ": {"in the ab plane": 1.5, "along c": 2.1}, "hole_density_of_states_mass_mₑ": 2.5, "effective_density_of_valence_states_at_300_K_per_cm3": 9.8e+19, "valence_top_at": "zone-boundary point k = (0.5, 0.5, 0.5)", "distance_to_the_next_valence_band_eV": 1.4}, "ground_state": {"method": "r²SCAN", "program": "dft", "energy_above_hull_meV_per_atom": 25, "magnetic_order": "none"}, "run_times": {"this_property": ["r²SCAN single point with band energies, 2 runs (12 atoms, 48 k-points): 11 s (bands at 1 k-point) and 29 s (bands at 42 k-points) on 4 vCPUs (Intel Xeon).", "r²SCAN single point with band energies, 5 runs (12 atoms, 48 k-points): from 13 s (bands at 212 k-points) to 33 s (bands at 320 k-points) on 16 vCPUs (Intel Xeon), summing to 2.2 min.", "BoltzTraP2, band interpolation and Boltzmann transport (12 atoms, 2 bands, 733 irreducible k-points): 18 s on 4 vCPUs (AMD EPYC).", "Together these used 39 vCPU-minutes."]}}